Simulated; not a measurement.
{"formula": "CsZn2AsH2", "space_group": "Cmcm", "property": "orbital make-up of the electronic states", "method": {"name": "r²SCAN, with Löwdin's projections of the states", "program": "our DFT code", "known_error": "In our tests on 61 crystals, our DFT code and VASP agreed within 0.05 eV on a centre and 1 point on a share nine times in ten, but another choice of orbitals often changes a share by 10 to 60% of itself, and typically moves a centre by 0.1 eV, or by 0.3 for an early metal's d and 0.7 for a metal's p."}, "notes": ["Our DFT code projects the states on free atoms' orbitals, made orthogonal by Löwdin's method, and our own script averages over energy, so counts and shares are approximate.", "A shell's centre is the mean energy of the middle 80% of its filled states, over all its element's atoms, and its marks are the means around their 10% and 90% points. Its count includes its share of the bonds, so a formally empty shell has one too.", "In our tests against measurement (in arXiv:1505.05245 and arXiv:2007.11150), r²SCAN put the d states of Zn and Cd 1.6 to 3.2 eV too high.", "Energies are from the valence-band top, and states are counted down to −12 eV, or −17 for Cs 5p, Zn 3d, As 4s and As 4p. A shell may have gaps between its marks, so its centre is a mean and needn't be a level. Weight in a distant band can pull a mark far out, and the centre too.", "The shares of the highest filled and the lowest empty state are means over any states that are degenerate with them. Those within 0.3 eV can differ, since a flatter band nearby can outweigh that state.", "The empty d shell of Cs isn't projected on, so the other atoms' shares take in part of that weight.", "These states are calculated without spin–orbit coupling, which would split Cs 5p.", "The remaining notes are on the crystal's structure and ground state.", "The gap in r²SCAN is typically 20 to 30% too narrow, by our tests."], "caution": "Some of these results are doubtful; see the notes after them.", "structure": {"cell": {"a": 7.897, "b": 13.571, "c": 5.034}, "sites": [["Cs", "4c", 0, 0.1804, 0.25], ["Zn", "8e", 0.3317, 0, 0], ["As", "4c", 0, 0.6284, 0.25], ["H", "8g", 0.2013, 0.9517, 0.25]], "relaxed_in": "r²SCAN", "starting_structure": "a calculated one from the Alexandria database"}, "values": {"filled_shells": {"Cs 5p": {"electrons_per_atom": 6.0, "centre_eV": -8.79, "lower_mark_eV": -9.0, "upper_mark_eV": -8.5}, "Zn 3d": {"electrons_per_atom": 10.0, "centre_eV": -6.97, "lower_mark_eV": -7.8, "upper_mark_eV": -6.3}, "As 4s": {"electrons_per_atom": 1.8, "centre_eV": -9.57, "lower_mark_eV": -11.0, "upper_mark_eV": -5.1}, "As 4p": {"electrons_per_atom": 4.7, "centre_eV": -1.32, "lower_mark_eV": -4.9, "upper_mark_eV": -0.4}, "H 1s": {"electrons_per_atom": 1.5, "centre_eV": -4.27, "lower_mark_eV": -7.9, "upper_mark_eV": -1.0}}, "shares_within_0.3_eV_of_the_valence_band_top_percent": {"As 4p": 65, "H 1s": 23, "Zn 3d": 5, "the rest": 7}, "shares_within_0.3_eV_of_the_conduction_band_bottom_percent": {"H 1s": 1, "As 4p": 1, "Zn 3d": 1, "the rest": 97}, "shares_of_the_highest_filled_state_percent": {"As 4p": 64, "H 1s": 25, "Zn 3d": 5, "the rest": 5}, "shares_of_the_lowest_empty_state_percent": {"Zn 3d": 1, "the rest": 99}}, "ground_state": {"method": "r²SCAN", "program": "our DFT code", "energy_above_hull_meV_per_atom": 19, "magnetic_order": "none"}, "notes_on_the_results": {"notes": ["The highest energy at which Cs 5p holds most of the states is −8.63 eV, and the next band begins 0.35 eV above that.", "The rest of the states lies in shells that aren't named, such as most elements' outer s, or in no orbital, as between the atoms. At the conduction-band bottom it is so large that the named shells are a poor description. Most metals' empty p shells aren't projected on, so their neighbours' counts and shares take in part of that weight.", "The remaining notes are on the crystal's structure and ground state.", "The crystal's relaxation began in space group P2_1/m with 12 atoms in the primitive cell, and ended within 0.03 Å of the higher symmetry of space group Cmcm."]}, "run_times": {"this_property": ["Our DFT code, r²SCAN single point with density of states (12 atoms, 80 k-points, 704-point k-mesh for the density of states): 30 s on 16 vCPUs (Intel Xeon)."]}}